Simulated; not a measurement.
{"formula": "Rb2Co3Se4", "space_group": "Fmmm", "property": "Bader charges", "method": {"name": "r²SCAN+rVV10, with Bader's analysis of the density", "program": "our DFT code", "known_error": "In our tests on over 100 crystals, our DFT code's and VASP's mean charges of an element differed by 0.01 e in the median, and by about 0.3 e at most, in perchlorates, where our DFT code's match a calculation with all the electrons."}, "notes": ["A Bader charge is not an oxidation state: in a salt it's usually smaller, and in an alloy it also counts how the atoms share the space.", "Our own script averages the atoms' charges, and gives any maximum of the density on a bond between two like atoms of a non-metal or metalloid to those atoms.", "The remaining notes are on the crystal's structure and ground state.", "Without a U, the gap in r²SCAN+rVV10 of a compound with moments on an open d shell can be several times too narrow.", "r²SCAN+rVV10 can choose the wrong magnetic order, or give one to a crystal that really has none."], "caution": "The crystal's structure or ground state is in some doubt; see the notes after the results.", "values": {"mean_charges_e": {"Rb": 0.79, "Co": 0.41, "Se": -0.7}, "mean_basin_volumes_Å3": {"Rb": 26.5, "Co": 14.6, "Se": 29.1}}, "structure": {"cell": {"a": 5.959, "b": 10.229, "c": 13.994}, "sites": [["Rb", "8i", 0, 0, 0.3432], ["Co", "4a", 0, 0, 0], ["Co", "8e", 0.25, 0.25, 0], ["Se", "16m", 0, 0.1669, 0.112]], "relaxed_in": "r²SCAN+rVV10", "starting_structure": "a calculated one from the Alexandria database"}, "ground_state": {"method": "r²SCAN+rVV10", "program": "our DFT code", "energy_above_hull_meV_per_atom": 67, "magnetic_order": "antiferromagnetic", "kind_of_order_is_decided_in_this_method": false}, "notes_on_the_results": {"notes": ["The remaining notes are on the crystal's structure and ground state.", "The crystal lies 67 meV per atom above another structure of this formula, one built by analogy with a form of Rb₂Mn₃Se₄, in space group Ibam.", "The magnetic order is undecided, since the lowest states are too close to rank with confidence.", "The gap depends on the order: in r²SCAN+rVV10 and on the same k-points, another state, with a net moment of 3.0 μB per formula unit, has a gap that is 0.15 eV narrower."]}, "run_times": {"this_property": ["Our DFT code, r²SCAN+rVV10 single point with Bader charges (18 atoms, 96 k-points, spin-polarised): 52 s on 16 vCPUs (Intel Xeon)."]}}